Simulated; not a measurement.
{"formula": "Fe2RhPd9", "space_group": "P4/mmm", "property": "magnetocrystalline anisotropy and orbital moments", "method": {"name": "r²SCAN with spin–orbit coupling, in the projected form, by second variation, summed by tetrahedra", "program": "dft", "known_error": "On 20 ferromagnetic metals in our tests, given their measured structures and orders, it had the measured easy direction for 16 and the anisotropy constant within a factor of two for 10, but another order can reverse its sign. r²SCAN has no unique form for spins that can tilt. On 60 random magnets with small cells, in the DFT code but with smearing, older PAW data and coarser k-meshes, the spin–orbit part in its multicollinear form, which we trust less, differed from the projected form's by a median of 21%, and had the other sign for 6. In the projected form, second variation came within 10% of self-consistent runs for 56 of the 58 of those that had both."}, "notes": ["The anisotropy is for 0 K, and includes the dipolar energy. We haven't tested the orbital moments against measurements.", "An element's sites are numbered as they come in the structure.", "The remaining notes are on the crystal's structure and ground state.", "r²SCAN puts the magnetic metals Cr, Fe and Co too low in energy beside many of their compounds, so one that has been made can seem unstable, most of all where that element is among its competing phases.", "r²SCAN can give a metal moments that are too large, or that the real one lacks, and can choose the wrong order."], "caution": "The crystal's structure or ground state is in some doubt; see the notes after the results.", "values": {"anisotropy_constant_MJ_per_m3": -0.94, "anisotropy_energy_meV_per_magnetic_atom": -0.51, "easy_plane_at_right_angles_to": "c", "direction_is_clear_of_the_k_point_error": true, "field_that_turns_it_out_of_the_plane_T": 3.1, "spin_magnetisation_T": 0.76, "orbital_moments_μB": {"spins along c": {"Fe": 0.059, "Rh": 0.131, "Pd1": 0.034, "Pd2": 0.036, "Pd3": 0.036, "Pd4": 0.044}, "spins along a": {"Fe": 0.067, "Rh": 0.158, "Pd1": 0.054, "Pd2": 0.037, "Pd3": 0.037, "Pd4": 0.041}}}, "structure": {"cell": {"a": 3.87, "c": 11.631}, "sites": [["Fe", "2g", 0, 0, 0.3343], ["Rh", "1a", 0, 0, 0], ["Pd", "1c", 0.5, 0.5, 0], ["Pd", "2e", 0, 0.5, 0.5], ["Pd", "2h", 0.5, 0.5, 0.3349], ["Pd", "4i", 0, 0.5, 0.1706]], "relaxed_in": "r²SCAN", "starting_structure": "a calculated one from the Alexandria database"}, "ground_state": {"method": "r²SCAN", "program": "dft", "energy_above_hull_meV_per_atom": 51, "magnetic_order": "ferromagnetic"}, "notes_on_the_results": {"notes": ["Spin–orbit coupling is added to the collinear state by second variation. In r²SCAN the spin moments within atomic spheres are Fe 3.58, Rh 1.12, Pd1 0.40, Pd2 0.37, Pd3 0.37, Pd4 0.41 μB. The magnetic atoms are taken to be those of Fe.", "The spins lie in the plane at right angles to c. Along c they cost 0.51 meV per magnetic atom more, so K = −0.94 MJ/m³, to within about 0.08 from the k-points and how they are summed.", "In meV per magnetic atom, the energy along a less that along c is made of −0.50 from spin–orbit coupling in second variation with smearing, +0.00 from removing the smearing and −0.01 from the dipolar fields between the atoms (without a sample's shape). Half the change in each element's spin–orbit energy is Fe −0.15, Rh −0.29, Pd −0.01. That splits what two elements cause together equally between them, and would add up to the first part if second order were exact.", "Orbital moments are means over a site's atoms, projected on orthogonalised (Löwdin) atomic orbitals, in second variation, and positive where parallel to the atom's spin.", "As a magnet it has no easy axis, and so no magnetic hardness.", "The dipolar part is summed over the spin density of the run without spin–orbit coupling. It leaves out each atom's field on itself, taking an atom to be all the points that lie nearest to it.", "In its projected form, r²SCAN sees the spin density only along the direction that is being tested, so a tilt of the spins away from that direction has no exchange field.", "The finest k-mesh has 2,304 points. The directions' energies are summed on it by tetrahedra, which have no smearing but converge more slowly with the k-mesh. The density, the spin and orbital moments and the elements' shares have a Gaussian smearing of 0.1 eV. The PAW data and the cutoff, of 561 eV, are the defaults of the DFT code.", "The remaining notes are on the crystal's structure and ground state.", "The ground state leaves out spin–orbit coupling, which is strong on Rh, and can change or remove the moments, and with them the order and any gap."]}, "run_times": {"this_property": ["r²SCAN single point (12 atoms, 288 k-points, spin-polarised): 37 s on 8 vCPUs (Intel Xeon).", "NumPy and SciPy, dipolar sum over the spin density: 8 s on 8 vCPUs (Intel Xeon).", "r²SCAN single point with force-theorem magnetic anisotropy, continued from the converged state (12 atoms, 288 k-points, 2,304-point k-mesh for the non-self-consistent bands, spin-polarised): 4.8 min on 8 vCPUs (Intel Xeon).", "Together these used 44 vCPU-minutes."]}}